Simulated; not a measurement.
{"material": "CuGa₂ on β-Ga₂O₃(100)", "family": "contacts to zinc oxide and gallium oxide", "design": {"semiconductor": "beta-Ga2O3", "face": "(100)", "contact": "CuGa2"}, "name": "CuGa₂ on β-Ga₂O₃(100)", "semiconductor": "beta-Ga2O3", "semiconductor_face": "(100)", "contact": "CuGa2", "contact_structure": "relaxed from COD 1524302", "contact_space_group": "P4/mmm", "spin": "none, so any magnetic order is left out", "terminating_element": null, "segregated_element": null, "method": "Periodic cells of alternating semiconductor and contact, each with two interfaces and its own orientation of the contact, which takes the strain. The learned potential PET-MAD chose each cell's endings and arrangement. The DFT code then relaxed all but the semiconductor's middle in r²SCAN (PAW, 480 eV). A barrier joins r²SCAN's Fermi level to the bulk's HSE06 band edges through the electrostatic potential in that middle. It and the interface energy are means of the cell's two interfaces. The interface energy is against the bulk semiconductor and the strained contact, whose strain energy is the learned potential's, at the chemical potentials given, and against the pure element for any added atoms. A relaxation has settled once its forces are under 0.12 eV/Å and the next step promises under 0.03 eV, or once they are under 0.35 eV/Å and two steps have gained under 0.03 eV.", "check_against_measurements": {"summary": "This method failed its comparison with measurements on such contacts. Against published electron barriers of 28 contacts on ZnO and β-Ga₂O₃, it was 0.57 eV off (root mean square), and 0.28 eV too low on average. The difference between two contacts was 0.75 eV off, which is worse than the 0.25 eV of predicting none, as it makes barriers vary with the metal far more than measured ones do. Compounds and interface energies are unchecked. That comparison came before the search was made to favour stoichiometric faces, and a rerun of most of its cases was still worse than predicting none. The calculated gaps of ZnO and β-Ga₂O₃ are only 2.50 and 4.19 eV, against a measured 3.35 (as quoted in Allen's thesis, University of Canterbury, 2008) and 4.88 (as quoted by Mock et al., Physical Review B 96, 245205, 2017), so hole barriers are probably too low. So these values are this method's, and aren't known to be a real contact's.", "properties": {}}, "notes": ["every interface is clean and at 0 K; the search lets the outer 3 to 4 Å of each crystal mix, which for a reactive metal can take up most or all of the contact, as that may be only 11 Å thick", "the search is short and can miss the lowest arrangement, and the barriers have no image lowering or band bending", "the k-mesh is shifted to leave out the zone's centre, so states at a band's very edge aren't sampled; a negative barrier means that the Fermi level lies in the band, and its size is rough"], "caution": "Some of these results are doubtful; see the notes after them.", "electron_barrier_eV": 0.34, "hole_barrier_eV": 3.84, "hse06_band_gap_eV": 4.19, "interface_energy_J_per_m2": 1.3, "values_are": "means over the cells", "cells_without_a_result": 0, "barrier_standard_error_eV": 0.14, "barrier_standard_error_is": "from the 0.27 eV by which such a contact's cells usually scatter", "chemical_potentials_against_the_elements_eV": {"Ga": -0.06, "O": -3.44, "Cu": -0.12}, "cells": [{"contact_face": "(101)", "contact_strains_percent": [3.1, -5.0], "area_angstrom2": 35.3, "formula": "Cu10Ga56O50", "electron_barrier_eV": 0.14, "hole_barrier_eV": 4.04, "interface_energy_J_per_m2": 1.27, "rough_electron_barriers_at_the_semiconductors_upper_and_lower_faces_from_the_field_in_its_middle_eV": [-0.05, 0.33], "k_mesh": [6, 4, 1], "largest_force_eV_per_angstrom": 0.061, "relaxation_settled": true, "thickest_mixed_layer_angstrom": 0.0, "contact_atoms": 32, "contact_atoms_over_3.6_angstrom_from_the_semiconductors": 20, "structure_from_the_learned_potential": {"lattice_angstrom": [[0.0, 5.808, 0.0], [-6.077, 0.0, 0.0], [-2.174, 0.01, 40.176]], "species": ["Cu", "Cu", "Ga", "Ga", "Ga", "Ga", "Cu", "Cu", "Ga", "Ga", "Ga", "O", "O", "O", "O", "Ga", "Ga", "Ga", "O", "O", "O", "O", "Ga", "Ga", "Ga", "Ga", "O", "O", "O", "O", "O", "O", "O", "O", "Ga", "Ga", "Ga", "Ga", "O", "O", "O", "O", "Ga", "Ga", "Ga", "Ga", "O", "O", "O", "O", "O", "O", "O", "O", "Ga", "Ga", "Ga", "Ga", "O", "O", "O", "O", "Ga", "Ga", "Ga", "Ga", "O", "O", "O", "O", "O", "O", "O", "O", "Ga", "Ga", "Ga", "Ga", "O", "O", "O", "O", "Ga", "Ga", "Ga", "Ga", "O", "O", "O", "O", "O", "O", "Ga", "Ga", "Ga", "Ga", "Ga", "Ga", "Cu", "Ga", "Cu", "Ga", "Ga", "Ga", "Cu", "Cu", "Ga", "Ga", "Ga", "Ga", "Cu", "Cu", "Ga", "Ga", "Ga", "Ga"], "cartesian_positions_angstrom": [[-1.584, 0.009, -16.193], [-1.587, 2.956, -16.177], [-5.647, 4.36, -15.805], [-5.671, 1.502, -15.811], [-2.296, 1.495, -14.12], [-2.296, 4.371, -14.09], [-0.315, 0.028, -13.915], [-0.284, 2.93, -13.791], [-4.567, 1.424, -13.141], [-4.576, 4.434, -13.129], [-0.081, 2.927, -10.948], [-4.495, 1.62, -11.058], [-4.497, 4.242, -11.038], [-1.569, 1.641, -10.982], [-1.568, 4.217, -10.955], [-2.999, 2.927, -10.691], [-1.52, 0.031, -10.055], [-4.541, 0.031, -10.018], [-6.069, 0.056, -9.041], [-6.063, 2.904, -8.979], [-3.033, 0.056, -9.008], [-3.056, 2.901, -8.84], [-1.485, 2.927, -7.865], [-4.598, 2.93, -7.832], [-0.002, 5.76, -7.04], [-3.035, 5.744, -7.04], [-1.507, 4.545, -7.025], [-4.568, 4.552, -7.009], [-1.506, 1.341, -6.912], [-4.57, 1.337, -6.9], [-3.034, 0.151, -5.078], [-0.003, 0.153, -5.067], [-3.038, 2.77, -4.931], [0.0, 2.77, -4.931], [-1.519, 1.561, -4.864], [-4.557, 1.561, -4.864], [-3.038, 4.38, -4.054], [0.0, 4.38, -4.054], [-1.519, 4.423, -3.02], [-4.557, 4.423, -3.02], [-1.519, 1.426, -2.931], [-4.557, 1.426, -2.931], [0.0, 1.469, -1.897], [-3.038, 1.469, -1.897], [-1.519, 4.288, -1.087], [-4.557, 4.288, -1.087], [0.0, 3.079, -1.02], [-3.038, 3.079, -1.02], [0.0, 5.69, -0.913], [-3.038, 5.69, -0.913], [-1.519, 4.504, 0.913], [-4.557, 4.504, 0.913], [-1.519, 1.308, 1.02], [-4.557, 1.308, 1.02], [0.0, 0.099, 1.087], [-3.038, 0.099, 1.087], [-1.519, 2.918, 1.897], [-4.557, 2.918, 1.897], [0.0, 2.961, 2.931], [-3.038, 2.961, 2.931], [0.0, 5.772, 3.02], [-3.038, 5.772, 3.02], [-4.557, 0.006, 4.054], [-1.519, 0.006, 4.054], [0.0, 2.826, 4.864], [-3.038, 2.826, 4.864], [-4.557, 1.616, 4.931], [-1.519, 1.616, 4.931], [-4.557, 4.238, 5.074], [-1.518, 4.238, 5.074], [-0.0, 3.046, 6.908], [-3.037, 3.045, 6.906], [-0.0, 5.659, 7.042], [-3.038, 5.66, 7.038], [-4.558, 4.452, 7.03], [-1.52, 4.452, 7.03], [-3.036, 1.47, 7.879], [0.001, 1.472, 7.884], [-4.554, 1.497, 8.956], [-1.52, 1.499, 8.96], [-4.557, 4.317, 8.997], [-1.52, 4.312, 8.998], [-3.038, 4.365, 9.992], [-6.077, 4.369, 9.988], [-4.554, 1.311, 10.865], [-1.521, 1.315, 10.874], [-6.077, 0.125, 10.986], [-3.037, 0.123, 10.989], [-3.042, 2.801, 11.046], [-6.07, 2.79, 11.024], [-1.523, 1.729, 12.939], [-4.551, 1.7, 12.937], [-3.045, 2.951, 12.989], [-6.058, 2.913, 12.951], [-0.235, 4.633, 14.586], [-4.524, 0.65, 14.709], [-1.483, 1.025, 14.877], [-2.876, 4.56, 14.856], [-1.321, 3.077, 16.288], [-3.691, 2.504, 16.382], [-5.731, 1.284, 16.805], [-5.34, 4.516, 16.929], [-1.984, 4.536, 18.158], [-1.899, 1.373, 18.063], [-6.144, 2.95, 18.785], [-6.048, 0.037, 18.933], [-4.08, 4.349, 19.418], [-4.078, 1.508, 19.268], [-0.858, 4.384, 20.789], [-0.918, 1.534, 20.736], [-4.953, 2.892, 21.293], [-4.959, 0.096, 21.287], [-3.015, 4.396, 21.961], [-3.005, 1.484, 21.978], [-5.661, 4.399, 23.277], [-5.656, 1.494, 23.324]]}, "structure_relaxed_in_r2scan": {"lattice_angstrom": [[0.0, 5.808, 0.0], [-6.077, 0.0, 0.0], [-2.137, 0.03, 39.998]], "species": ["Cu", "Cu", "Ga", "Ga", "Ga", "Ga", "Cu", "Cu", "Ga", "Ga", "Ga", "O", "O", "O", "O", "Ga", "Ga", "Ga", "O", "O", "O", "O", "Ga", "Ga", "Ga", "Ga", "O", "O", "O", "O", "O", "O", "O", "O", "Ga", "Ga", "Ga", "Ga", "O", "O", "O", "O", "Ga", "Ga", "Ga", "Ga", "O", "O", "O", "O", "O", "O", "O", "O", "Ga", "Ga", "Ga", "Ga", "O", "O", "O", "O", "Ga", "Ga", "Ga", "Ga", "O", "O", "O", "O", "O", "O", "O", "O", "Ga", "Ga", "Ga", "Ga", "O", "O", "O", "O", "Ga", "Ga", "Ga", "Ga", "O", "O", "O", "O", "O", "O", "Ga", "Ga", "Ga", "Ga", "Ga", "Ga", "Cu", "Ga", "Cu", "Ga", "Ga", "Ga", "Cu", "Cu", "Ga", "Ga", "Ga", "Ga", "Cu", "Cu", "Ga", "Ga", "Ga", "Ga"], "cartesian_positions_angstrom": [[-1.624, 0.003, -16.115], [-1.66, 2.91, -16.112], [-5.737, 4.328, -15.649], [-5.724, 1.508, -15.669], [-2.354, 1.492, -14.169], [-2.336, 4.333, -14.138], [-0.403, 0.025, -13.817], [-0.319, 2.907, -13.668], [-4.588, 1.371, -13.136], [-4.604, 4.469, -13.133], [-0.077, 2.935, -11.004], [-4.484, 1.631, -11.003], [-4.483, 4.246, -10.99], [-1.576, 1.651, -10.923], [-1.573, 4.222, -10.896], [-3.003, 2.936, -10.667], [-1.519, 0.039, -10.027], [-4.535, 0.038, -10.001], [-6.062, 0.056, -8.997], [-6.056, 2.912, -8.942], [-3.032, 0.057, -8.957], [-3.053, 2.912, -8.798], [-1.475, 2.936, -7.862], [-4.598, 2.939, -7.823], [0.002, 5.76, -7.039], [-3.03, 5.741, -7.032], [-1.501, 4.542, -6.966], [-4.565, 4.55, -6.946], [-1.502, 1.346, -6.874], [-4.568, 1.341, -6.862], [-3.034, 0.162, -5.035], [-0.002, 0.165, -5.022], [-3.038, 2.77, -4.931], [0.0, 2.77, -4.931], [-1.519, 1.561, -4.864], [-4.557, 1.561, -4.864], [-3.038, 4.38, -4.054], [0.0, 4.38, -4.054], [-1.519, 4.423, -3.02], [-4.557, 4.423, -3.02], [-1.519, 1.426, -2.931], [-4.557, 1.426, -2.931], [0.0, 1.469, -1.897], [-3.038, 1.469, -1.897], [-1.519, 4.288, -1.087], [-4.557, 4.288, -1.087], [0.0, 3.079, -1.02], [-3.038, 3.079, -1.02], [0.0, 5.69, -0.913], [-3.038, 5.69, -0.913], [-1.519, 4.504, 0.913], [-4.557, 4.504, 0.913], [-1.519, 1.308, 1.02], [-4.557, 1.308, 1.02], [0.0, 0.099, 1.087], [-3.038, 0.099, 1.087], [-1.519, 2.918, 1.897], [-4.557, 2.918, 1.897], [0.0, 2.961, 2.931], [-3.038, 2.961, 2.931], [0.0, 5.772, 3.02], [-3.038, 5.772, 3.02], [-4.557, 0.006, 4.054], [-1.519, 0.006, 4.054], [0.0, 2.826, 4.864], [-3.038, 2.826, 4.864], [-4.557, 1.616, 4.931], [-1.519, 1.616, 4.931], [-4.555, 4.229, 5.041], [-1.518, 4.229, 5.04], [0.003, 3.048, 6.875], [-3.036, 3.049, 6.877], [0.003, 5.673, 6.978], [-3.033, 5.67, 6.985], [-4.555, 4.46, 7.025], [-1.514, 4.458, 7.026], [-3.032, 1.47, 7.883], [0.004, 1.469, 7.882], [-4.553, 1.502, 8.924], [-1.513, 1.502, 8.929], [-4.555, 4.323, 8.954], [-1.507, 4.323, 8.956], [-3.032, 4.368, 9.962], [-6.068, 4.367, 9.98], [-4.544, 1.329, 10.879], [-1.515, 1.329, 10.887], [-6.069, 0.14, 10.922], [-3.03, 0.136, 10.91], [-3.041, 2.806, 10.975], [-6.056, 2.803, 10.994], [-1.527, 1.719, 12.851], [-4.526, 1.7, 12.869], [-3.027, 2.975, 12.946], [-6.055, 2.874, 12.967], [-0.148, 4.618, 14.583], [-4.504, 0.606, 14.77], [-1.501, 0.95, 14.913], [-2.841, 4.538, 14.8], [-1.322, 3.054, 16.234], [-3.699, 2.512, 16.305], [-5.705, 1.327, 16.864], [-5.369, 4.426, 16.963], [-2.051, 4.554, 18.106], [-1.953, 1.321, 18.001], [-6.314, 2.945, 18.751], [-6.11, -0.02, 18.895], [-4.148, 4.318, 19.372], [-4.182, 1.522, 19.182], [-0.884, 4.341, 20.742], [-0.961, 1.509, 20.651], [-4.969, 2.864, 21.203], [-4.971, 0.086, 21.202], [-3.064, 4.379, 21.943], [-3.035, 1.49, 21.956], [-5.672, 4.403, 23.169], [-5.685, 1.461, 23.18]]}}, {"contact_face": "(100)", "contact_strains_percent": [5.8, 3.1], "area_angstrom2": 35.3, "formula": "Cu10Ga49O44", "electron_barrier_eV": 0.4, "hole_barrier_eV": 3.78, "interface_energy_J_per_m2": 1.2, "rough_electron_barriers_at_the_semiconductors_upper_and_lower_faces_from_the_field_in_its_middle_eV": [0.16, 0.65], "k_mesh": [6, 4, 1], "largest_force_eV_per_angstrom": 0.087, "relaxation_settled": true, "thickest_mixed_layer_angstrom": 0.0, "contact_atoms": 28, "contact_atoms_over_3.6_angstrom_from_the_semiconductors": 16, "structure_from_the_learned_potential": {"lattice_angstrom": [[0.0, 5.808, 0.0], [-6.077, 0.0, 0.0], [-1.526, -1.63, 35.891]], "species": ["Ga", "Ga", "Ga", "Ga", "Cu", "Cu", "Ga", "Ga", "Ga", "Ga", "Ga", "O", "O", "O", "O", "Ga", "Ga", "Ga", "Ga", "O", "O", "O", "O", "O", "O", "O", "O", "Ga", "Ga", "Ga", "Ga", "O", "O", "O", "O", "Ga", "Ga", "Ga", "Ga", "O", "O", "O", "O", "O", "O", "O", "O", "Ga", "Ga", "Ga", "Ga", "O", "O", "O", "O", "Ga", "Ga", "Ga", "Ga", "O", "O", "O", "O", "O", "O", "O", "O", "Ga", "Ga", "Ga", "Ga", "O", "O", "O", "O", "Ga", "Ga", "Ga", "Ga", "O", "O", "O", "O", "Cu", "Cu", "Ga", "Ga", "Ga", "Ga", "Cu", "Cu", "Ga", "Ga", "Ga", "Ga", "Cu", "Cu", "Ga", "Ga", "Ga", "Ga", "Cu", "Cu"], "cartesian_positions_angstrom": [[-3.242, 3.185, -13.646], [-3.085, 0.078, -13.652], [-5.881, 3.115, -13.576], [-6.042, 0.164, -13.572], [-1.702, 1.676, -12.133], [-1.488, 4.5, -12.109], [-4.46, 1.359, -11.929], [-5.894, 3.353, -10.782], [-3.164, 3.39, -10.754], [-1.526, 0.274, -10.155], [-4.562, 5.62, -10.024], [-0.038, 0.088, -9.009], [-3.007, 0.088, -8.999], [-0.002, 2.894, -8.924], [-3.031, 2.899, -8.905], [-1.513, 2.943, -7.838], [-4.558, 2.911, -7.835], [-0.011, 5.758, -7.057], [-3.028, 5.754, -7.056], [-4.56, 4.551, -7.039], [-1.516, 4.538, -6.965], [-4.558, 1.338, -6.889], [-1.515, 1.356, -6.889], [-3.041, 0.152, -5.072], [0.004, 0.153, -5.071], [-3.038, 2.77, -4.931], [0.0, 2.77, -4.931], [-1.519, 1.561, -4.864], [-4.557, 1.561, -4.864], [-3.038, 4.38, -4.054], [0.0, 4.38, -4.054], [-1.519, 4.423, -3.02], [-4.557, 4.423, -3.02], [-1.519, 1.426, -2.931], [-4.557, 1.426, -2.931], [0.0, 1.469, -1.897], [-3.038, 1.469, -1.897], [-1.519, 4.288, -1.087], [-4.557, 4.288, -1.087], [0.0, 3.079, -1.02], [-3.038, 3.079, -1.02], [0.0, 5.69, -0.913], [-3.038, 5.69, -0.913], [-1.519, 4.504, 0.913], [-4.557, 4.504, 0.913], [-1.519, 1.308, 1.02], [-4.557, 1.308, 1.02], [0.0, 0.099, 1.087], [-3.038, 0.099, 1.087], [-1.519, 2.918, 1.897], [-4.557, 2.918, 1.897], [0.0, 2.961, 2.931], [-3.038, 2.961, 2.931], [0.0, 5.772, 3.02], [-3.038, 5.772, 3.02], [-4.557, 0.006, 4.054], [-1.519, 0.006, 4.054], [0.0, 2.826, 4.864], [-3.038, 2.826, 4.864], [-4.557, 1.616, 4.931], [-1.519, 1.616, 4.931], [-4.558, 4.233, 5.075], [-1.518, 4.233, 5.075], [-3.038, 3.043, 6.903], [-0.0, 3.042, 6.907], [-3.039, 5.626, 7.016], [-0.001, 5.632, 7.019], [-4.561, 4.431, 7.05], [-1.518, 4.431, 7.05], [-3.037, 1.446, 7.816], [0.0, 1.448, 7.832], [-1.527, 1.476, 8.881], [-4.549, 1.476, 8.88], [-1.515, 4.324, 9.047], [-4.563, 4.324, 9.048], [-3.039, 4.35, 10.044], [-0.001, 4.348, 10.094], [-1.479, 1.453, 10.766], [-4.6, 1.453, 10.764], [0.001, 0.176, 10.992], [-0.001, 2.722, 11.017], [-3.039, 0.164, 11.024], [-3.04, 2.732, 11.04], [-3.033, 5.796, 13.08], [-3.035, 2.901, 13.089], [-1.275, 4.345, 14.105], [-4.794, 4.351, 14.106], [-1.277, 1.439, 14.137], [-4.791, 1.442, 14.146], [-3.036, 5.782, 15.599], [-3.036, 2.918, 15.6], [-1.294, 1.444, 16.846], [-1.28, 4.35, 16.876], [-4.768, 1.446, 16.856], [-4.778, 4.352, 16.876], [-3.025, 5.788, 18.266], [-3.019, 2.92, 18.254], [-1.248, 1.425, 19.537], [-1.263, 4.376, 19.608], [-4.764, 1.441, 19.534], [-4.76, 4.372, 19.593], [-3.032, 5.908, 20.958], [-2.963, 2.845, 20.847]]}, "structure_relaxed_in_r2scan": {"lattice_angstrom": [[0.0, 5.808, 0.0], [-6.077, 0.0, 0.0], [-1.569, -1.706, 35.72]], "species": ["Ga", "Ga", "Ga", "Ga", "Cu", "Cu", "Ga", "Ga", "Ga", "Ga", "Ga", "O", "O", "O", "O", "Ga", "Ga", "Ga", "Ga", "O", "O", "O", "O", "O", "O", "O", "O", "Ga", "Ga", "Ga", "Ga", "O", "O", "O", "O", "Ga", "Ga", "Ga", "Ga", "O", "O", "O", "O", "O", "O", "O", "O", "Ga", "Ga", "Ga", "Ga", "O", "O", "O", "O", "Ga", "Ga", "Ga", "Ga", "O", "O", "O", "O", "O", "O", "O", "O", "Ga", "Ga", "Ga", "Ga", "O", "O", "O", "O", "Ga", "Ga", "Ga", "Ga", "O", "O", "O", "O", "Cu", "Cu", "Ga", "Ga", "Ga", "Ga", "Cu", "Cu", "Ga", "Ga", "Ga", "Ga", "Cu", "Cu", "Ga", "Ga", "Ga", "Ga", "Cu", "Cu"], "cartesian_positions_angstrom": [[-3.222, 3.284, -13.572], [-3.01, 0.138, -13.624], [-5.82, 3.236, -13.506], [-6.088, 0.25, -13.499], [-1.709, 1.702, -12.058], [-1.49, 4.517, -12.107], [-4.439, 1.354, -11.948], [-6.053, 3.124, -10.793], [-3.191, 3.359, -10.764], [-1.515, 0.235, -10.133], [-4.546, 5.585, -10.05], [-0.007, 0.053, -8.988], [-3.014, 0.08, -8.967], [-0.01, 2.907, -8.877], [-3.045, 2.918, -8.876], [-1.529, 2.945, -7.821], [-4.563, 2.917, -7.819], [-0.005, 5.75, -7.056], [-3.032, 5.75, -7.052], [-4.56, 4.541, -6.977], [-1.517, 4.537, -6.934], [-4.562, 1.339, -6.862], [-1.517, 1.35, -6.867], [-3.04, 0.161, -5.042], [0.001, 0.161, -5.04], [-3.038, 2.77, -4.931], [0.0, 2.77, -4.931], [-1.519, 1.561, -4.864], [-4.557, 1.561, -4.864], [-3.038, 4.38, -4.054], [0.0, 4.38, -4.054], [-1.519, 4.423, -3.02], [-4.557, 4.423, -3.02], [-1.519, 1.426, -2.931], [-4.557, 1.426, -2.931], [0.0, 1.469, -1.897], [-3.038, 1.469, -1.897], [-1.519, 4.288, -1.087], [-4.557, 4.288, -1.087], [0.0, 3.079, -1.02], [-3.038, 3.079, -1.02], [0.0, 5.69, -0.913], [-3.038, 5.69, -0.913], [-1.519, 4.504, 0.913], [-4.557, 4.504, 0.913], [-1.519, 1.308, 1.02], [-4.557, 1.308, 1.02], [0.0, 0.099, 1.087], [-3.038, 0.099, 1.087], [-1.519, 2.918, 1.897], [-4.557, 2.918, 1.897], [0.0, 2.961, 2.931], [-3.038, 2.961, 2.931], [0.0, 5.772, 3.02], [-3.038, 5.772, 3.02], [-4.557, 0.006, 4.054], [-1.519, 0.006, 4.054], [0.0, 2.826, 4.864], [-3.038, 2.826, 4.864], [-4.557, 1.616, 4.931], [-1.519, 1.616, 4.931], [-4.559, 4.225, 5.042], [-1.517, 4.226, 5.043], [-3.038, 3.044, 6.872], [0.001, 3.042, 6.877], [-3.038, 5.642, 6.968], [0.001, 5.648, 6.972], [-4.559, 4.44, 7.046], [-1.516, 4.441, 7.046], [-3.038, 1.448, 7.828], [0.002, 1.449, 7.846], [-1.526, 1.474, 8.869], [-4.548, 1.474, 8.871], [-1.512, 4.328, 8.997], [-4.561, 4.328, 8.998], [-3.036, 4.348, 10.013], [0.001, 4.344, 10.062], [-1.48, 1.446, 10.79], [-4.593, 1.448, 10.793], [0.001, 0.169, 10.938], [0.001, 2.721, 10.955], [-3.036, 0.157, 10.97], [-3.035, 2.734, 10.98], [-3.03, 5.736, 13.091], [-3.042, 2.934, 13.075], [-1.271, 4.332, 14.12], [-4.811, 4.342, 14.105], [-1.278, 1.433, 14.033], [-4.802, 1.433, 14.021], [-3.046, 5.819, 15.587], [-3.044, 2.876, 15.579], [-1.312, 1.452, 16.791], [-1.344, 4.358, 16.846], [-4.772, 1.449, 16.791], [-4.742, 4.359, 16.838], [-3.031, 5.859, 18.173], [-3.028, 2.925, 18.182], [-1.244, 1.451, 19.501], [-1.297, 4.476, 19.565], [-4.755, 1.484, 19.508], [-4.733, 4.474, 19.536], [-3.038, 6.004, 20.911], [-2.943, 2.855, 20.758]]}}, {"contact_face": "(001)", "contact_strains_percent": [1.7, -2.8], "area_angstrom2": 70.6, "formula": "Cu18Ga117O96", "electron_barrier_eV": 0.22, "hole_barrier_eV": 3.96, "interface_energy_J_per_m2": 1.48, "k_mesh": [4, 4, 1], "largest_force_eV_per_angstrom": 0.037, "relaxation_settled": true, "thickest_mixed_layer_angstrom": 0.0, "contact_atoms": 71, "contact_atoms_over_3.6_angstrom_from_the_semiconductors": 57, "structure_from_the_learned_potential": {"lattice_angstrom": [[6.077, 5.808, 0.0], [-6.077, 5.808, 0.0], [-0.357, 3.037, 42.111]], "species": ["Ga", "Ga", "Ga", "Ga", "Ga", "Ga", "Ga", "Ga", "Ga", "Ga", "Ga", "Ga", "Ga", "Ga", "Ga", "Ga", "Ga", "O", "O", "O", "O", "O", "O", "O", "O", "Ga", "Ga", "Ga", "Ga", "Ga", "Ga", "Ga", "Ga", "O", "O", "O", "O", "O", "O", "O", "O", "Ga", "Ga", "Ga", "Ga", "Ga", "Ga", "Ga", "Ga", "O", "O", "O", "O", "O", "O", "O", "O", "O", "O", "O", "O", "O", "O", "O", "O", "Ga", "Ga", "Ga", "Ga", "Ga", "Ga", "Ga", "Ga", "O", "O", "O", "O", "O", "O", "O", "O", "Ga", "Ga", "Ga", "Ga", "Ga", "Ga", "Ga", "Ga", "O", "O", "O", "O", "O", "O", "O", "O", "O", "O", "O", "O", "O", "O", "O", "O", "Ga", "Ga", "Ga", "Ga", "Ga", "Ga", "Ga", "Ga", "O", "O", "O", "O", "O", "O", "O", "O", "Ga", "Ga", "Ga", "Ga", "Ga", "Ga", "Ga", "Ga", "O", "O", "O", "O", "O", "O", "O", "O", "O", "O", "O", "O", "O", "O", "O", "O", "Ga", "Ga", "Ga", "Ga", "Ga", "Ga", "Ga", "Ga", "O", "O", "O", "O", "O", "O", "O", "O", "Ga", "Ga", "Ga", "Ga", "Ga", "Ga", "Ga", "Ga", "O", "O", "O", "O", "O", "O", "O", "O", "Ga", "Ga", "Ga", "Ga", "Ga", "Ga", "Ga", "Ga", "Ga", "Ga", "Ga", "Ga", "Ga", "Ga", "Ga", "Ga", "Ga", "Ga", "Cu", "Cu", "Cu", "Cu", "Cu", "Cu", "Cu", "Cu", "Cu", "Ga", "Ga", "Ga", "Ga", "Ga", "Ga", "Ga", "Ga", "Ga", "Ga", "Ga", "Ga", "Ga", "Ga", "Ga", "Ga", "Ga", "Ga", "Cu", "Cu", "Cu", "Cu", "Cu", "Cu", "Cu", "Cu", "Cu"], "cartesian_positions_angstrom": [[4.851, 5.406, -16.496], [0.793, 9.238, -16.488], [2.823, 7.306, -16.524], [-1.239, 3.424, -16.461], [0.794, 5.426, -16.424], [2.813, 3.534, -16.39], [0.786, 1.511, -16.39], [-1.256, 7.308, -16.343], [-3.23, 5.354, -16.266], [-0.421, 8.395, -14.203], [0.018, 2.788, -14.162], [-2.451, 2.267, -14.175], [-4.29, 4.266, -14.072], [3.966, 4.421, -14.051], [1.5, 4.756, -14.019], [-0.105, 0.243, -14.027], [1.461, 7.143, -13.129], [1.528, 7.412, -11.128], [1.524, 1.672, -11.026], [-1.516, 7.516, -11.02], [-1.526, 1.705, -11.007], [-1.495, 4.238, -11.0], [1.516, 9.978, -10.983], [1.524, 4.197, -10.99], [-1.551, 10.049, -10.987], [-2.986, 3.003, -10.726], [0.008, 2.938, -10.74], [-0.058, 8.811, -10.726], [3.026, 2.932, -10.721], [-4.557, 5.854, -10.097], [-1.512, 5.879, -10.095], [4.552, 5.883, -10.081], [1.524, 5.805, -10.053], [-3.036, 5.861, -9.062], [0.003, 0.051, -9.056], [0.002, 5.894, -9.046], [3.037, 5.892, -9.035], [-3.045, 2.898, -8.857], [0.006, 8.705, -8.857], [0.001, 2.914, -8.853], [3.038, 2.91, -8.843], [-1.519, 2.943, -7.813], [1.519, 8.753, -7.802], [-1.517, 8.752, -7.806], [1.516, 2.942, -7.804], [-3.038, 5.769, -7.064], [0.002, 11.578, -7.061], [-0.002, 5.769, -7.054], [3.04, 5.768, -7.05], [-1.52, 4.569, -7.005], [-4.556, 4.57, -6.999], [4.561, 4.569, -7.0], [1.519, 4.572, -7.002], [4.559, 7.153, -6.894], [-1.517, 7.152, -6.893], [1.518, 7.155, -6.887], [-4.557, 7.15, -6.892], [-3.037, 5.963, -5.068], [0.0, 0.155, -5.067], [-0.0, 5.963, -5.066], [3.04, 5.963, -5.066], [-3.038, 8.578, -4.931], [0.0, 2.77, -4.931], [0.0, 8.578, -4.931], [3.038, 8.578, -4.931], [-1.519, 7.369, -4.864], [1.519, 1.561, -4.864], [1.519, 7.369, -4.864], [-1.519, 1.561, -4.864], [-3.038, 4.38, -4.054], [0.0, 10.188, -4.054], [0.0, 4.38, -4.054], [3.038, 4.38, -4.054], [-1.519, 4.423, -3.02], [-4.557, 4.423, -3.02], [1.519, 4.423, -3.02], [4.557, 4.423, -3.02], [-1.519, 7.234, -2.931], [-4.557, 7.234, -2.931], [1.519, 7.234, -2.931], [4.557, 7.234, -2.931], [0.0, 7.276, -1.897], [-3.038, 7.276, -1.897], [3.038, 7.276, -1.897], [0.0, 1.469, -1.897], [-1.519, 4.288, -1.087], [1.519, 10.096, -1.087], [1.519, 4.288, -1.087], [-1.519, 10.096, -1.087], [0.0, 3.079, -1.02], [-3.038, 3.079, -1.02], [3.038, 3.079, -1.02], [0.0, 8.886, -1.02], [0.0, 5.69, -0.913], [-3.038, 5.69, -0.913], [3.038, 5.69, -0.913], [0.0, 11.498, -0.913], [-1.519, 4.504, 0.913], [-4.557, 4.504, 0.913], [1.519, 4.504, 0.913], [4.557, 4.504, 0.913], [-1.519, 7.116, 1.02], [-4.557, 7.116, 1.02], [1.519, 7.116, 1.02], [4.557, 7.116, 1.02], [0.0, 5.907, 1.087], [-3.038, 5.907, 1.087], [3.038, 5.907, 1.087], [0.0, 0.099, 1.087], [-1.519, 2.918, 1.897], [1.519, 8.726, 1.897], [1.519, 2.918, 1.897], [-1.519, 8.726, 1.897], [0.0, 2.961, 2.931], [-3.038, 2.961, 2.931], [3.038, 2.961, 2.931], [0.0, 8.769, 2.931], [0.0, 5.772, 3.02], [-3.038, 5.772, 3.02], [3.038, 5.772, 3.02], [0.0, 11.58, 3.02], [1.519, 5.814, 4.054], [-1.519, 5.814, 4.054], [4.557, 5.814, 4.054], [-4.557, 5.814, 4.054], [0.0, 2.826, 4.864], [3.038, 8.634, 4.864], [-3.038, 8.634, 4.864], [0.0, 8.634, 4.864], [1.519, 1.616, 4.931], [-1.519, 1.616, 4.931], [-1.519, 7.424, 4.931], [1.519, 7.424, 4.931], [1.519, 4.232, 5.069], [-1.518, 4.232, 5.067], [-1.518, 10.04, 5.07], [1.518, 10.04, 5.068], [-3.041, 3.04, 6.888], [0.001, 3.042, 6.893], [3.04, 3.044, 6.895], [0.001, 8.849, 6.895], [-3.04, 5.622, 7.009], [3.038, 5.623, 7.006], [0.002, 5.626, 7.003], [-0.003, 11.432, 7.004], [-1.519, 4.428, 7.05], [-4.561, 4.426, 7.054], [1.519, 4.426, 7.06], [4.557, 4.425, 7.064], [3.037, 7.251, 7.803], [-3.038, 7.254, 7.809], [0.003, 1.443, 7.809], [0.003, 7.251, 7.813], [-4.557, 7.279, 8.852], [4.552, 7.295, 8.852], [-1.518, 7.28, 8.851], [1.527, 7.296, 8.862], [-1.521, 4.298, 9.034], [1.516, 4.328, 9.055], [1.517, 10.103, 9.048], [-1.515, 10.135, 9.064], [-3.036, 4.396, 10.05], [-0.008, 4.309, 10.083], [3.036, 4.345, 10.091], [0.006, 10.119, 10.103], [4.607, 7.188, 10.718], [-1.532, 7.257, 10.733], [-4.549, 7.254, 10.739], [1.465, 7.186, 10.732], [3.036, 6.025, 10.98], [-0.028, 5.946, 10.993], [-3.037, 5.997, 10.996], [0.022, 0.149, 10.999], [-3.043, 8.524, 11.023], [-0.011, 2.68, 11.017], [0.007, 8.482, 11.03], [3.058, 8.595, 11.126], [-2.986, 3.141, 13.102], [-0.561, 3.203, 14.043], [-0.985, 10.058, 14.07], [-0.662, 5.778, 14.042], [-2.271, 7.84, 14.125], [-4.582, 4.713, 14.196], [1.306, 1.545, 14.258], [1.379, 7.258, 14.239], [4.03, 6.666, 14.362], [0.432, 8.528, 16.376], [0.382, 4.546, 16.386], [2.464, 2.605, 16.502], [0.47, 0.656, 16.579], [-1.576, 2.597, 16.534], [-3.541, 4.568, 16.552], [-1.591, 6.512, 16.525], [2.436, 6.515, 16.557], [4.455, 4.586, 16.561], [0.437, 2.668, 18.238], [-3.573, 6.504, 18.26], [-1.561, 4.574, 18.229], [4.527, 6.511, 18.255], [0.459, 10.347, 18.236], [2.462, 8.447, 18.219], [2.445, 4.55, 18.161], [-1.54, 8.424, 18.234], [0.432, 6.518, 18.2], [0.452, 4.59, 19.851], [2.475, 2.653, 19.862], [-1.566, 6.51, 19.865], [-1.583, 2.639, 19.853], [0.471, 0.704, 19.848], [-3.596, 4.562, 19.848], [2.471, 6.492, 19.834], [4.499, 4.562, 19.852], [0.465, 8.43, 19.866], [0.484, 4.558, 22.346], [2.505, 2.661, 22.374], [-1.547, 6.521, 22.352], [-1.54, 2.608, 22.334], [0.472, 0.691, 22.339], [-3.575, 4.577, 22.331], [2.506, 6.458, 22.343], [4.505, 4.541, 22.368], [0.468, 8.429, 22.355], [0.487, 2.632, 23.98], [-3.589, 6.529, 23.951], [-1.553, 4.561, 23.916], [4.515, 6.481, 23.961], [0.456, 10.364, 23.95], [2.498, 8.426, 23.911], [2.467, 4.562, 24.101], [-1.562, 8.431, 24.041], [0.486, 6.495, 23.959]]}, "structure_relaxed_in_r2scan": {"lattice_angstrom": [[6.077, 5.808, 0.0], [-6.077, 5.808, 0.0], [-0.407, 3.023, 42.193]], "species": ["Ga", "Ga", "Ga", "Ga", "Ga", "Ga", "Ga", "Ga", "Ga", "Ga", "Ga", "Ga", "Ga", "Ga", "Ga", "Ga", "Ga", "O", "O", "O", "O", "O", "O", "O", "O", "Ga", "Ga", "Ga", "Ga", "Ga", "Ga", "Ga", "Ga", "O", "O", "O", "O", "O", "O", "O", "O", "Ga", "Ga", "Ga", "Ga", "Ga", "Ga", "Ga", "Ga", "O", "O", "O", "O", "O", "O", "O", "O", "O", "O", "O", "O", "O", "O", "O", "O", "Ga", "Ga", "Ga", "Ga", "Ga", "Ga", "Ga", "Ga", "O", "O", "O", "O", "O", "O", "O", "O", "Ga", "Ga", "Ga", "Ga", "Ga", "Ga", "Ga", "Ga", "O", "O", "O", "O", "O", "O", "O", "O", "O", "O", "O", "O", "O", "O", "O", "O", "Ga", "Ga", "Ga", "Ga", "Ga", "Ga", "Ga", "Ga", "O", "O", "O", "O", "O", "O", "O", "O", "Ga", "Ga", "Ga", "Ga", "Ga", "Ga", "Ga", "Ga", "O", "O", "O", "O", "O", "O", "O", "O", "O", "O", "O", "O", "O", "O", "O", "O", "Ga", "Ga", "Ga", "Ga", "Ga", "Ga", "Ga", "Ga", "O", "O", "O", "O", "O", "O", "O", "O", "Ga", "Ga", "Ga", "Ga", "Ga", "Ga", "Ga", "Ga", "O", "O", "O", "O", "O", "O", "O", "O", "Ga", "Ga", "Ga", "Ga", "Ga", "Ga", "Ga", "Ga", "Ga", "Ga", "Ga", "Ga", "Ga", "Ga", "Ga", "Ga", "Ga", "Ga", "Cu", "Cu", "Cu", "Cu", "Cu", "Cu", "Cu", "Cu", "Cu", "Ga", "Ga", "Ga", "Ga", "Ga", "Ga", "Ga", "Ga", "Ga", "Ga", "Ga", "Ga", "Ga", "Ga", "Ga", "Ga", "Ga", "Ga", "Cu", "Cu", "Cu", "Cu", "Cu", "Cu", "Cu", "Cu", "Cu"], "cartesian_positions_angstrom": [[4.878, 5.413, -16.532], [0.835, 9.236, -16.518], [2.858, 7.324, -16.52], [-1.215, 3.445, -16.462], [0.869, 5.441, -16.428], [2.893, 3.544, -16.443], [0.794, 1.538, -16.359], [-1.192, 7.308, -16.361], [-3.188, 5.395, -16.279], [-0.432, 8.395, -14.181], [-0.05, 2.817, -14.107], [-2.506, 2.275, -14.121], [-4.281, 4.34, -14.103], [3.941, 4.388, -14.068], [1.487, 4.764, -13.97], [-0.184, 0.215, -13.987], [1.459, 7.154, -13.14], [1.508, 7.425, -11.054], [1.529, 1.669, -10.971], [-1.525, 7.501, -10.968], [-1.529, 1.692, -10.939], [-1.504, 4.224, -10.952], [1.512, 9.977, -10.918], [1.528, 4.188, -10.92], [-1.546, 10.026, -10.913], [-3.0, 2.982, -10.748], [0.006, 2.93, -10.767], [-0.047, 8.786, -10.74], [3.029, 2.926, -10.711], [-4.559, 5.846, -10.077], [-1.518, 5.864, -10.079], [4.55, 5.867, -10.057], [1.517, 5.813, -10.039], [-3.038, 5.858, -9.02], [0.002, 0.051, -9.014], [-0.004, 5.881, -9.01], [3.03, 5.881, -8.998], [-3.048, 2.901, -8.846], [0.003, 8.702, -8.839], [0.0, 2.915, -8.844], [3.037, 2.907, -8.812], [-1.522, 2.941, -7.828], [1.519, 8.753, -7.812], [-1.514, 8.751, -7.806], [1.509, 2.943, -7.808], [-3.039, 5.76, -7.063], [0.001, 11.572, -7.059], [-0.005, 5.76, -7.054], [3.037, 5.761, -7.05], [-1.523, 4.556, -6.969], [-4.558, 4.56, -6.962], [4.56, 4.561, -6.961], [1.514, 4.562, -6.961], [4.557, 7.154, -6.869], [-1.518, 7.149, -6.865], [1.518, 7.154, -6.864], [-4.56, 7.149, -6.866], [-3.038, 5.969, -5.042], [-0.002, 0.162, -5.04], [-0.002, 5.969, -5.039], [3.039, 5.969, -5.04], [-3.038, 8.578, -4.931], [0.0, 2.77, -4.931], [0.0, 8.578, -4.931], [3.038, 8.578, -4.931], [-1.519, 7.369, -4.864], [1.519, 1.561, -4.864], [1.519, 7.369, -4.864], [-1.519, 1.561, -4.864], [-3.038, 4.38, -4.054], [0.0, 10.188, -4.054], [0.0, 4.38, -4.054], [3.038, 4.38, -4.054], [-1.519, 4.423, -3.02], [-4.557, 4.423, -3.02], [1.519, 4.423, -3.02], [4.557, 4.423, -3.02], [-1.519, 7.234, -2.931], [-4.557, 7.234, -2.931], [1.519, 7.234, -2.931], [4.557, 7.234, -2.931], [0.0, 7.276, -1.897], [-3.038, 7.276, -1.897], [3.038, 7.276, -1.897], [0.0, 1.469, -1.897], [-1.519, 4.288, -1.087], [1.519, 10.096, -1.087], [1.519, 4.288, -1.087], [-1.519, 10.096, -1.087], [0.0, 3.079, -1.02], [-3.038, 3.079, -1.02], [3.038, 3.079, -1.02], [0.0, 8.886, -1.02], [0.0, 5.69, -0.913], [-3.038, 5.69, -0.913], [3.038, 5.69, -0.913], [0.0, 11.498, -0.913], [-1.519, 4.504, 0.913], [-4.557, 4.504, 0.913], [1.519, 4.504, 0.913], [4.557, 4.504, 0.913], [-1.519, 7.116, 1.02], [-4.557, 7.116, 1.02], [1.519, 7.116, 1.02], [4.557, 7.116, 1.02], [0.0, 5.907, 1.087], [-3.038, 5.907, 1.087], [3.038, 5.907, 1.087], [0.0, 0.099, 1.087], [-1.519, 2.918, 1.897], [1.519, 8.726, 1.897], [1.519, 2.918, 1.897], [-1.519, 8.726, 1.897], [0.0, 2.961, 2.931], [-3.038, 2.961, 2.931], [3.038, 2.961, 2.931], [0.0, 8.769, 2.931], [0.0, 5.772, 3.02], [-3.038, 5.772, 3.02], [3.038, 5.772, 3.02], [0.0, 11.58, 3.02], [1.519, 5.814, 4.054], [-1.519, 5.814, 4.054], [4.557, 5.814, 4.054], [-4.557, 5.814, 4.054], [0.0, 2.826, 4.864], [3.038, 8.634, 4.864], [-3.038, 8.634, 4.864], [0.0, 8.634, 4.864], [1.519, 1.616, 4.931], [-1.519, 1.616, 4.931], [-1.519, 7.424, 4.931], [1.519, 7.424, 4.931], [1.518, 4.224, 5.039], [-1.519, 4.225, 5.039], [-1.519, 10.032, 5.04], [1.518, 10.033, 5.038], [-3.041, 3.041, 6.86], [0.0, 3.042, 6.865], [3.039, 3.043, 6.866], [-0.0, 8.849, 6.867], [-3.04, 5.633, 6.962], [3.038, 5.632, 6.957], [0.003, 5.636, 6.962], [-0.004, 11.443, 6.96], [-1.518, 4.435, 7.048], [-4.561, 4.433, 7.051], [1.52, 4.431, 7.058], [4.557, 4.43, 7.062], [3.034, 7.248, 7.803], [-3.039, 7.251, 7.814], [-0.0, 1.442, 7.813], [0.001, 7.25, 7.818], [-4.559, 7.279, 8.832], [4.548, 7.292, 8.83], [-1.52, 7.28, 8.832], [1.526, 7.293, 8.84], [-1.523, 4.308, 8.995], [1.52, 4.332, 9.012], [1.515, 10.117, 9.003], [-1.518, 10.14, 9.019], [-3.04, 4.385, 10.028], [-0.006, 4.318, 10.056], [3.037, 4.344, 10.073], [0.003, 10.126, 10.074], [4.595, 7.204, 10.724], [-1.528, 7.255, 10.747], [-4.551, 7.254, 10.749], [1.476, 7.205, 10.742], [3.034, 6.02, 10.918], [-0.02, 5.958, 10.925], [-3.036, 6.001, 10.92], [0.015, 0.161, 10.927], [-3.044, 8.522, 10.964], [-0.012, 2.686, 10.946], [0.005, 8.49, 10.959], [3.04, 8.578, 11.04], [-3.017, 3.149, 13.09], [-0.641, 3.151, 14.018], [-1.046, 10.116, 14.022], [-0.648, 5.731, 14.038], [-2.249, 7.799, 14.08], [-4.614, 4.733, 14.089], [1.259, 1.532, 14.182], [1.29, 7.33, 14.178], [3.874, 6.62, 14.06], [0.511, 8.451, 16.469], [0.395, 4.569, 16.414], [2.442, 2.602, 16.439], [0.495, 0.672, 16.603], [-1.598, 2.635, 16.505], [-3.555, 4.559, 16.535], [-1.591, 6.48, 16.529], [2.484, 6.498, 16.49], [4.53, 4.569, 16.534], [0.438, 2.673, 18.256], [-3.549, 6.514, 18.274], [-1.533, 4.572, 18.283], [4.522, 6.533, 18.243], [0.507, 10.332, 18.248], [2.507, 8.418, 18.257], [2.483, 4.541, 18.155], [-1.538, 8.418, 18.218], [0.458, 6.488, 18.241], [0.482, 4.578, 19.883], [2.496, 2.647, 19.886], [-1.556, 6.511, 19.887], [-1.563, 2.642, 19.889], [0.486, 0.69, 19.862], [-3.561, 4.564, 19.865], [2.501, 6.472, 19.869], [4.556, 4.551, 19.834], [0.485, 8.42, 19.879], [0.457, 4.558, 22.397], [2.492, 2.649, 22.433], [-1.569, 6.521, 22.391], [-1.553, 2.623, 22.391], [0.474, 0.706, 22.367], [-3.581, 4.589, 22.379], [2.511, 6.472, 22.383], [4.512, 4.542, 22.381], [0.494, 8.435, 22.367], [0.473, 2.645, 24.037], [-3.597, 6.536, 24.016], [-1.563, 4.579, 23.977], [4.519, 6.452, 23.988], [0.46, 10.354, 23.985], [2.488, 8.436, 23.941], [2.452, 4.567, 24.134], [-1.533, 8.433, 24.073], [0.487, 6.506, 24.004]]}}, {"contact_face": "(001)", "contact_strains_percent": [3.6, -4.5], "area_angstrom2": 70.6, "formula": "Cu18Ga111O80", "electron_barrier_eV": 0.61, "hole_barrier_eV": 3.58, "interface_energy_J_per_m2": 1.27, "rough_electron_barriers_at_the_semiconductors_upper_and_lower_faces_from_the_field_in_its_middle_eV": [0.42, 0.79], "k_mesh": [4, 2, 1], "largest_force_eV_per_angstrom": 0.065, "relaxation_settled": true, "thickest_mixed_layer_angstrom": 0.0, "contact_atoms": 72, "contact_atoms_over_3.6_angstrom_from_the_semiconductors": 53, "structure_from_the_learned_potential": {"lattice_angstrom": [[-6.077, 0.0, 0.0], [-3.038, -11.616, 0.0], [3.085, 0.926, 37.686]], "species": ["Ga", "Ga", "Ga", "Ga", "Ga", "Ga", "Ga", "Ga", "Ga", "Ga", "Ga", "Ga", "Ga", "Ga", "Ga", "Ga", "Ga", "Ga", "Ga", "Ga", "Ga", "Ga", "O", "O", "O", "O", "O", "O", "O", "O", "Ga", "Ga", "Ga", "Ga", "Ga", "Ga", "Ga", "Ga", "O", "O", "O", "O", "O", "O", "O", "O", "O", "O", "O", "O", "O", "O", "O", "O", "Ga", "Ga", "Ga", "Ga", "Ga", "Ga", "Ga", "Ga", "O", "O", "O", "O", "O", "O", "O", "O", "Ga", "Ga", "Ga", "Ga", "Ga", "Ga", "Ga", "Ga", "O", "O", "O", "O", "O", "O", "O", "O", "O", "O", "O", "O", "O", "O", "O", "O", "Ga", "Ga", "Ga", "Ga", "Ga", "Ga", "Ga", "Ga", "O", "O", "O", "O", "O", "O", "O", "O", "Ga", "Ga", "Ga", "Ga", "Ga", "Ga", "Ga", "Ga", "O", "O", "O", "O", "O", "O", "O", "O", "O", "O", "O", "O", "O", "O", "O", "O", "Ga", "Ga", "Ga", "Ga", "Ga", "Ga", "Ga", "Ga", "O", "O", "O", "O", "O", "O", "O", "O", "Ga", "Ga", "Ga", "Ga", "Ga", "Ga", "Ga", "Ga", "Ga", "Ga", "Ga", "Ga", "Ga", "Ga", "Ga", "Ga", "Ga", "Ga", "Ga", "Ga", "Ga", "Ga", "Ga", "Cu", "Cu", "Cu", "Cu", "Cu", "Cu", "Cu", "Cu", "Cu", "Ga", "Ga", "Ga", "Ga", "Ga", "Ga", "Ga", "Ga", "Ga", "Ga", "Ga", "Ga", "Ga", "Ga", "Ga", "Ga", "Ga", "Ga", "Cu", "Cu", "Cu", "Cu", "Cu", "Cu", "Cu", "Cu", "Cu"], "cartesian_positions_angstrom": [[-4.651, -7.224, -14.33], [-4.945, -0.812, -14.266], [-2.239, -5.927, -14.249], [-3.277, -9.812, -14.259], [-5.649, -11.117, -14.212], [-5.942, -4.66, -14.209], [-3.484, -3.351, -14.162], [-7.05, -8.487, -14.17], [-1.194, -2.08, -14.147], [-4.54, -10.399, -12.06], [-7.772, -7.058, -12.05], [-4.658, -4.193, -12.023], [-4.409, -7.523, -11.928], [-4.821, -1.465, -11.925], [-6.254, -8.958, -10.82], [-2.7, -9.15, -10.796], [-6.537, -2.965, -10.775], [-2.888, -2.723, -10.752], [-1.448, -5.457, -10.156], [-1.486, -0.286, -10.104], [-7.577, -11.462, -10.095], [-4.498, -5.846, -10.076], [-2.964, -5.702, -9.041], [-6.032, -5.726, -9.028], [-6.045, -11.583, -9.014], [-3.038, -11.596, -8.989], [-6.067, -8.694, -8.919], [-3.002, -8.704, -8.933], [-6.157, -2.882, -8.857], [-3.104, -2.886, -8.843], [-4.532, -8.704, -7.88], [-7.577, -8.664, -7.829], [-4.633, -2.862, -7.814], [-1.585, -2.866, -7.762], [-3.019, -5.856, -7.067], [-6.051, -5.865, -7.063], [-3.054, -0.048, -7.049], [-0.011, -0.052, -7.042], [-4.525, -7.075, -7.045], [-7.573, -7.061, -6.982], [-4.576, -1.261, -6.943], [-1.542, -1.253, -6.936], [-7.59, -10.264, -6.9], [-4.554, -10.264, -6.892], [-4.565, -4.465, -6.886], [-1.524, -4.473, -6.875], [-3.04, -11.455, -5.059], [-6.082, -11.454, -5.059], [-6.068, -5.659, -5.072], [-3.04, -5.658, -5.071], [-3.038, -8.846, -4.931], [-6.076, -8.846, -4.931], [-6.076, -3.038, -4.931], [-3.038, -3.038, -4.931], [-7.596, -10.055, -4.864], [-4.557, -10.055, -4.864], [-4.557, -4.247, -4.864], [-1.519, -4.247, -4.864], [-6.076, -1.428, -4.054], [-3.038, -1.428, -4.054], [-6.076, -7.236, -4.054], [-3.038, -7.236, -4.054], [-4.557, -1.385, -3.02], [-1.519, -1.385, -3.02], [-4.557, -7.193, -3.02], [-7.596, -7.193, -3.02], [-7.596, -10.19, -2.931], [-4.557, -10.19, -2.931], [-4.557, -4.382, -2.931], [-1.519, -4.382, -2.931], [-6.076, -10.147, -1.897], [-3.038, -10.147, -1.897], [-3.038, -4.339, -1.897], [-6.076, -4.339, -1.897], [-4.557, -1.52, -1.087], [-1.519, -1.52, -1.087], [-4.557, -7.328, -1.087], [-7.596, -7.328, -1.087], [-3.038, -2.729, -1.02], [-6.076, -2.729, -1.02], [-3.038, -8.537, -1.02], [-6.076, -8.537, -1.02], [-3.038, -0.118, -0.913], [-6.076, -0.118, -0.913], [-3.038, -5.926, -0.913], [-6.076, -5.926, -0.913], [-4.557, -1.303, 0.913], [-1.519, -1.303, 0.913], [-4.557, -7.111, 0.913], [-7.596, -7.111, 0.913], [-7.596, -10.308, 1.02], [-4.557, -10.308, 1.02], [-4.557, -4.5, 1.02], [-1.519, -4.5, 1.02], [-6.076, -11.517, 1.087], [-3.038, -11.517, 1.087], [-3.038, -5.709, 1.087], [-6.076, -5.709, 1.087], [-4.557, -2.89, 1.897], [-1.519, -2.89, 1.897], [-4.557, -8.698, 1.897], [-7.596, -8.698, 1.897], [-3.038, -2.847, 2.931], [-6.076, -2.847, 2.931], [-3.038, -8.655, 2.931], [-6.076, -8.655, 2.931], [-3.038, -0.036, 3.02], [-6.076, -0.036, 3.02], [-3.038, -5.844, 3.02], [-6.076, -5.844, 3.02], [-4.557, -11.61, 4.054], [-7.596, -11.61, 4.054], [-1.519, -5.802, 4.054], [-4.557, -5.802, 4.054], [-3.038, -2.982, 4.864], [-6.076, -2.982, 4.864], [-3.038, -8.79, 4.864], [-6.076, -8.79, 4.864], [-1.519, -4.192, 4.931], [-4.557, -4.192, 4.931], [-7.596, -10.0, 4.931], [-4.557, -10.0, 4.931], [-1.515, -1.574, 5.065], [-4.556, -1.574, 5.066], [-7.594, -7.383, 5.073], [-4.565, -7.384, 5.073], [-3.046, -2.761, 6.882], [-6.076, -2.77, 6.887], [-3.035, -8.573, 6.892], [-6.077, -8.583, 6.914], [-3.025, -0.153, 6.992], [-3.057, -5.976, 6.988], [-6.056, -0.148, 6.995], [-6.095, -5.964, 7.01], [-1.5, -1.358, 7.031], [-4.549, -1.362, 7.044], [-4.574, -7.182, 7.058], [-7.606, -7.178, 7.058], [-3.081, -4.354, 7.8], [-3.016, -10.148, 7.842], [-6.121, -4.345, 7.856], [-6.058, -10.172, 7.869], [-1.578, -4.319, 8.901], [-4.59, -4.316, 8.901], [-4.531, -10.15, 8.928], [-7.58, -10.127, 8.935], [-1.473, -1.508, 8.973], [-4.523, -1.484, 9.01], [-4.547, -7.309, 9.023], [-7.609, -7.273, 9.032], [-2.976, -1.611, 10.024], [-6.078, -7.427, 10.064], [-6.046, -1.344, 10.123], [-3.028, -7.105, 10.164], [-4.396, -4.83, 10.744], [-4.264, -10.644, 10.785], [-1.838, -4.526, 10.8], [-7.802, -10.441, 10.842], [-6.109, -2.982, 11.958], [-5.93, -8.952, 11.992], [-3.225, -8.633, 12.108], [-6.248, -5.847, 12.133], [-3.056, -0.16, 12.128], [-3.487, -2.884, 12.142], [-8.69, -10.136, 14.233], [-7.586, -6.349, 14.284], [-4.254, -1.117, 14.249], [-6.612, -2.462, 14.312], [-3.886, -7.586, 14.311], [-5.197, -5.04, 14.349], [-4.888, -11.454, 14.366], [-2.868, -3.749, 14.373], [-6.309, -8.903, 14.396], [-6.81, -10.821, 15.998], [-4.429, -9.499, 16.015], [-8.124, -8.259, 16.031], [-4.749, -3.051, 16.003], [-2.397, -1.767, 15.979], [-6.072, -0.551, 15.975], [-5.729, -6.987, 16.012], [-3.341, -5.7, 15.998], [-7.076, -4.404, 15.979], [-8.654, -10.2, 17.629], [-6.272, -8.903, 17.672], [-3.885, -7.609, 17.663], [-6.605, -2.454, 17.626], [-4.24, -1.134, 17.672], [-4.918, -11.473, 17.614], [-7.583, -6.315, 17.633], [-5.219, -5.029, 17.617], [-2.88, -3.718, 17.604], [-8.628, -10.203, 20.135], [-6.282, -8.918, 20.156], [-3.929, -7.634, 20.149], [-6.546, -2.473, 20.121], [-4.204, -1.177, 20.182], [-4.901, -11.519, 20.118], [-7.626, -6.337, 20.108], [-5.235, -5.049, 20.104], [-2.839, -3.759, 20.099], [-6.763, -10.844, 21.775], [-4.411, -9.573, 21.79], [-8.175, -8.246, 21.78], [-4.677, -3.143, 21.741], [-2.31, -1.858, 21.774], [-6.081, -0.514, 21.76], [-5.786, -6.945, 21.738], [-3.394, -5.676, 21.731], [-7.074, -4.386, 21.755]]}, "structure_relaxed_in_r2scan": {"lattice_angstrom": [[-6.077, 0.0, 0.0], [-3.038, -11.616, 0.0], [3.182, 0.976, 37.699]], "species": ["Ga", "Ga", "Ga", "Ga", "Ga", "Ga", "Ga", "Ga", "Ga", "Ga", "Ga", "Ga", "Ga", "Ga", "Ga", "Ga", "Ga", "Ga", "Ga", "Ga", "Ga", "Ga", "O", "O", "O", "O", "O", "O", "O", "O", "Ga", "Ga", "Ga", "Ga", "Ga", "Ga", "Ga", "Ga", "O", "O", "O", "O", "O", "O", "O", "O", "O", "O", "O", "O", "O", "O", "O", "O", "Ga", "Ga", "Ga", "Ga", "Ga", "Ga", "Ga", "Ga", "O", "O", "O", "O", "O", "O", "O", "O", "Ga", "Ga", "Ga", "Ga", "Ga", "Ga", "Ga", "Ga", "O", "O", "O", "O", "O", "O", "O", "O", "O", "O", "O", "O", "O", "O", "O", "O", "Ga", "Ga", "Ga", "Ga", "Ga", "Ga", "Ga", "Ga", "O", "O", "O", "O", "O", "O", "O", "O", "Ga", "Ga", "Ga", "Ga", "Ga", "Ga", "Ga", "Ga", "O", "O", "O", "O", "O", "O", "O", "O", "O", "O", "O", "O", "O", "O", "O", "O", "Ga", "Ga", "Ga", "Ga", "Ga", "Ga", "Ga", "Ga", "O", "O", "O", "O", "O", "O", "O", "O", "Ga", "Ga", "Ga", "Ga", "Ga", "Ga", "Ga", "Ga", "Ga", "Ga", "Ga", "Ga", "Ga", "Ga", "Ga", "Ga", "Ga", "Ga", "Ga", "Ga", "Ga", "Ga", "Ga", "Cu", "Cu", "Cu", "Cu", "Cu", "Cu", "Cu", "Cu", "Cu", "Ga", "Ga", "Ga", "Ga", "Ga", "Ga", "Ga", "Ga", "Ga", "Ga", "Ga", "Ga", "Ga", "Ga", "Ga", "Ga", "Ga", "Ga", "Cu", "Cu", "Cu", "Cu", "Cu", "Cu", "Cu", "Cu", "Cu"], "cartesian_positions_angstrom": [[-4.724, -7.285, -14.306], [-5.076, -0.902, -14.263], [-2.315, -5.984, -14.244], [-3.295, -9.914, -14.225], [-5.742, -11.235, -14.151], [-6.066, -4.7, -14.158], [-3.592, -3.421, -14.196], [-7.116, -8.544, -14.192], [-1.306, -2.18, -14.142], [-4.575, -10.44, -12.049], [-7.651, -7.047, -12.057], [-4.7, -4.159, -12.006], [-4.563, -7.529, -11.893], [-4.653, -1.435, -11.896], [-6.336, -9.012, -10.81], [-2.791, -9.024, -10.801], [-6.497, -2.819, -10.763], [-2.85, -2.834, -10.746], [-1.496, -5.47, -10.152], [-1.444, -0.318, -10.09], [-7.544, -11.431, -10.066], [-4.544, -5.808, -10.078], [-3.013, -5.706, -9.007], [-6.076, -5.706, -8.998], [-6.008, -11.598, -8.976], [-3.0, -11.58, -8.951], [-6.092, -8.71, -8.899], [-3.024, -8.713, -8.897], [-6.127, -2.883, -8.827], [-3.069, -2.886, -8.813], [-4.558, -8.699, -7.87], [-7.595, -8.666, -7.816], [-4.601, -2.858, -7.803], [-1.555, -2.865, -7.752], [-3.038, -5.86, -7.068], [-6.07, -5.862, -7.065], [-3.032, -0.054, -7.044], [0.007, -0.051, -7.036], [-4.551, -7.075, -7.019], [-7.592, -7.062, -6.962], [-4.555, -1.261, -6.916], [-1.517, -1.256, -6.907], [-7.583, -10.266, -6.87], [-4.552, -10.263, -6.867], [-4.568, -4.466, -6.863], [-1.529, -4.475, -6.851], [-3.035, -11.447, -5.03], [-6.075, -11.448, -5.03], [-6.071, -5.651, -5.042], [-3.043, -5.651, -5.043], [-3.038, -8.846, -4.931], [-6.076, -8.846, -4.931], [-6.076, -3.038, -4.931], [-3.038, -3.038, -4.931], [-7.596, -10.055, -4.864], [-4.557, -10.055, -4.864], [-4.557, -4.247, -4.864], [-1.519, -4.247, -4.864], [-6.076, -1.428, -4.054], [-3.038, -1.428, -4.054], [-6.076, -7.236, -4.054], [-3.038, -7.236, -4.054], [-4.557, -1.385, -3.02], [-1.519, -1.385, -3.02], [-4.557, -7.193, -3.02], [-7.596, -7.193, -3.02], [-7.596, -10.19, -2.931], [-4.557, -10.19, -2.931], [-4.557, -4.382, -2.931], [-1.519, -4.382, -2.931], [-6.076, -10.147, -1.897], [-3.038, -10.147, -1.897], [-3.038, -4.339, -1.897], [-6.076, -4.339, -1.897], [-4.557, -1.52, -1.087], [-1.519, -1.52, -1.087], [-4.557, -7.328, -1.087], [-7.596, -7.328, -1.087], [-3.038, -2.729, -1.02], [-6.076, -2.729, -1.02], [-3.038, -8.537, -1.02], [-6.076, -8.537, -1.02], [-3.038, -0.118, -0.913], [-6.076, -0.118, -0.913], [-3.038, -5.926, -0.913], [-6.076, -5.926, -0.913], [-4.557, -1.303, 0.913], [-1.519, -1.303, 0.913], [-4.557, -7.111, 0.913], [-7.596, -7.111, 0.913], [-7.596, -10.308, 1.02], [-4.557, -10.308, 1.02], [-4.557, -4.5, 1.02], [-1.519, -4.5, 1.02], [-6.076, -11.517, 1.087], [-3.038, -11.517, 1.087], [-3.038, -5.709, 1.087], [-6.076, -5.709, 1.087], [-4.557, -2.89, 1.897], [-1.519, -2.89, 1.897], [-4.557, -8.698, 1.897], [-7.596, -8.698, 1.897], [-3.038, -2.847, 2.931], [-6.076, -2.847, 2.931], [-3.038, -8.655, 2.931], [-6.076, -8.655, 2.931], [-3.038, -0.036, 3.02], [-6.076, -0.036, 3.02], [-3.038, -5.844, 3.02], [-6.076, -5.844, 3.02], [-4.557, -11.61, 4.054], [-7.596, -11.61, 4.054], [-1.519, -5.802, 4.054], [-4.557, -5.802, 4.054], [-3.038, -2.982, 4.864], [-6.076, -2.982, 4.864], [-3.038, -8.79, 4.864], [-6.076, -8.79, 4.864], [-1.519, -4.192, 4.931], [-4.557, -4.192, 4.931], [-7.596, -10.0, 4.931], [-4.557, -10.0, 4.931], [-1.52, -1.579, 5.04], [-4.559, -1.58, 5.038], [-7.596, -7.389, 5.045], [-4.566, -7.39, 5.046], [-3.047, -2.762, 6.858], [-6.079, -2.766, 6.861], [-3.037, -8.572, 6.869], [-6.079, -8.58, 6.885], [-3.035, -0.148, 6.959], [-3.054, -5.971, 6.95], [-6.066, -0.144, 6.957], [-6.092, -5.957, 6.971], [-1.509, -1.352, 7.029], [-4.557, -1.358, 7.036], [-4.572, -7.174, 7.055], [-7.605, -7.172, 7.054], [-3.073, -4.358, 7.79], [-3.024, -10.152, 7.832], [-6.109, -4.345, 7.841], [-6.07, -10.17, 7.854], [-1.566, -4.316, 8.87], [-4.579, -4.328, 8.875], [-4.542, -10.151, 8.895], [-7.589, -10.14, 8.909], [-1.494, -1.496, 8.945], [-4.549, -1.486, 8.965], [-4.555, -7.294, 8.986], [-7.61, -7.27, 8.989], [-3.009, -1.564, 10.002], [-6.084, -7.41, 10.052], [-6.064, -1.319, 10.132], [-3.034, -7.089, 10.163], [-4.394, -4.778, 10.763], [-4.304, -10.546, 10.8], [-1.791, -4.547, 10.79], [-7.828, -10.486, 10.842], [-6.099, -2.961, 11.968], [-6.034, -8.934, 11.986], [-3.123, -8.614, 12.102], [-6.219, -5.881, 12.136], [-3.025, -0.192, 12.118], [-3.327, -2.897, 12.139], [-8.66, -10.155, 14.261], [-7.605, -6.34, 14.274], [-4.248, -1.122, 14.261], [-6.593, -2.481, 14.342], [-3.875, -7.619, 14.322], [-5.157, -5.054, 14.337], [-4.822, -11.488, 14.338], [-2.843, -3.765, 14.415], [-6.286, -8.909, 14.419], [-6.755, -10.881, 15.993], [-4.393, -9.534, 16.007], [-8.121, -8.261, 16.054], [-4.722, -3.057, 16.029], [-2.398, -1.73, 15.98], [-6.056, -0.566, 16.014], [-5.742, -6.953, 16.017], [-3.333, -5.732, 16.042], [-7.038, -4.471, 15.973], [-8.604, -10.215, 17.608], [-6.253, -8.926, 17.633], [-3.907, -7.628, 17.667], [-6.595, -2.49, 17.595], [-4.219, -1.16, 17.708], [-4.888, -11.465, 17.651], [-7.57, -6.356, 17.667], [-5.211, -5.012, 17.647], [-2.846, -3.723, 17.583], [-8.615, -10.239, 20.13], [-6.229, -8.964, 20.141], [-3.887, -7.659, 20.175], [-6.554, -2.471, 20.115], [-4.186, -1.178, 20.217], [-4.9, -11.529, 20.167], [-7.595, -6.36, 20.154], [-5.238, -5.065, 20.125], [-2.835, -3.765, 20.108], [-6.778, -10.827, 21.806], [-4.36, -9.6, 21.806], [-8.112, -8.301, 21.8], [-4.697, -3.148, 21.728], [-2.304, -1.898, 21.792], [-6.064, -0.541, 21.768], [-5.751, -6.982, 21.751], [-3.374, -5.686, 21.729], [-7.092, -4.391, 21.777]]}}], "notes_on_the_results": {"known_limit": "This design's search didn't favour stoichiometric faces.", "notes": ["the chemical potentials given are in the middle of the range that the two crystals allow; the search could add or remove atoms at those, as if from a reservoir, and the interface energy includes what that gained; had the two crystals been their only source, with pure elements left over, the same cells would give about 1.4 J/m², or less if those elements reacted in turn", "at electron barriers under 0.31 eV the Fermi level is inside r²SCAN's own conduction band, whose electrons may hold the barrier up", "the valence edge is the highest level on the k-mesh, without spin–orbit coupling, so the gap and the hole barrier may be a little over this method's converged values"]}, "run_times": ["structure search with the learned potential PET-MAD, 4 runs (103 to 231 atoms): 412 to 997 s each on 16 vCPUs (AMD EPYC).", "r²SCAN relaxation, 4 runs (103 to 231 atoms): 97 to 489 s each on 16 vCPUs (AMD EPYC).", "r²SCAN single point (116 atoms): 388 s on 16 vCPUs (AMD EPYC).", "r²SCAN single point, 2 runs (103 to 209 atoms): 155 to 241 s each on 16 vCPUs (AMD EPYC).", "r²SCAN single point (231 atoms): 261 s on 60 vCPUs (AMD EPYC)."]}